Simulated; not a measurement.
{"formula": "KAuS", "space_group": "Cmcm", "property": "Mössbauer parameters", "of": {"nucleus": "197Au"}, "method": {"name": "r²SCAN+rVV10", "program": "dft", "known_error": "Those of linear gold(I) were 11 to 38% too small, and those of square-planar gold(III) up to 1.9 mm/s off, most of all where the measured one is near zero."}, "notes": ["Spin–orbit coupling is left out, which can move the gradients at and beside Au. In our tests it moved some heavy elements' by next to nothing, and Bi's in Bi₂Se₃ by over half.", "The line was fitted to shifts from −1.47 to +2.45 mm/s, so one outside that range may be further off.", "The remaining notes are on the crystal's structure and ground state.", "The gap in r²SCAN+rVV10 is typically 20 to 30% too narrow, by our tests.", "With spin–orbit coupling a gap in r²SCAN+rVV10 is usually too narrow, so it needn't be nearer the real one than the gap without."], "caution": "The crystal's structure or ground state is in some doubt; see the notes after the results.", "structure": {"cell": {"a": 6.237, "b": 7.841, "c": 6.446}, "sites": [["K", "4c", 0, 0.3723, 0.25], ["Au", "4a", 0, 0, 0], ["S", "4c", 0, 0.7872, 0.25]], "relaxed_in": "r²SCAN+rVV10", "starting_structure": "a measured one from the Crystallography Open Database"}, "values": {"sites": {"Au": {"isomer_shift_mm_per_s": null, "quadrupole_splitting_mm_per_s": -5.74, "Vzz_1e21_V_per_m2": -54.1, "asymmetry": 0.06, "Vzz_axis": "towards a neighbouring S"}}}, "measured": ["The measured quadrupole splitting of its Au atoms is 6.694 mm/s, at 4.2 K, by Mössbauer spectroscopy (quoted by Schwerdtfeger et al., The Journal of Chemical Physics, 2005)."], "ground_state": {"method": "r²SCAN+rVV10", "program": "dft", "energy_above_hull_meV_per_atom": 0, "magnetic_order": "none"}, "notes_on_the_results": {"notes": ["The parameters are for atoms at rest. Velocities are for the γ ray of 77.3 keV. The splitting has the sign of eQVzz, for the ground level's tabulated quadrupole moment Q of +547 mb (Stone, IAEA, INDC(NDS)-0833, 2021).", "At Au the isomer shift comes out as +3.17 mm/s.", "By Löwdin's projections in the DFT code, Au's d orbitals hold 9.70 electrons, and dxy + dx²−y² − (dxz + dyz)/2 − dz² is +0.26, with z along the axis of Vzz. These counts move charge from anions to cations, so they compare only between sites with like neighbours, and to about 0.03 electron. A positive imbalance makes Vzz more positive, but uneven p orbitals, which aren't counted, often outweigh it.", "The isomer shift is against a source in Pt, from the density at the nucleus by a straight line that is fitted to the measured shifts of 12 sites. It misses those by nearly a fifth of their range, so the shift isn't given as a value.", "The remaining notes are on the crystal's structure and ground state.", "Only estimates put some other structures of this formula higher, so one may still be lower. They rest partly on a stored DFT result in the DFT code's r²SCAN, shifted by a fit to the scale of the DFT code's r²SCAN+rVV10, and partly on a structure that a learned potential relaxed, and DFT didn't."]}, "run_times": {"this_property": ["r²SCAN+rVV10 single point with electric field gradients (6 atoms, 240 k-points): 26 s on 4 vCPUs (Intel Xeon).", "r²SCAN+rVV10 single point (6 atoms, 240 k-points): 11 s on 4 vCPUs (AMD EPYC).", "Together these used 2.5 vCPU-minutes."]}}